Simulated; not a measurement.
{"formula": "Ca2Pt6Ge", "space_group": "C2/m", "property": "orbital make-up of the electronic states", "method": {"name": "r²SCAN, with Löwdin's projections of the states", "program": "our DFT code", "known_error": "In our tests on 61 crystals, our DFT code and VASP agreed within 0.05 eV on a centre and 1 point on a share nine times in ten, but another choice of orbitals often changes a share by 10 to 60% of itself, and typically moves a centre by 0.1 eV, or by 0.3 for an early metal's d and 0.7 for a metal's p."}, "notes": ["Our DFT code projects the states on free atoms' orbitals, made orthogonal by Löwdin's method, and our own script averages over energy, so counts and shares are approximate.", "A shell's centre is the mean energy of the middle 80% of its filled states, over all its element's atoms, and its marks are the means around their 10% and 90% points. Its count includes its share of the bonds, so a formally empty shell has one too.", "Energies are from the Fermi level, and states are counted down to −12 eV, or −17 for Ge 4s and Ge 4p. A shell may have gaps between its marks, so its centre is a mean and needn't be a level. Weight in a distant band can pull a mark far out, and the centre too.", "Densities of states are of both spins, and are converged to about 5%, except beside narrow peaks and in dips. Those at the Fermi level are averaged over about 0.1 eV, so beside a steep edge they take in its tail.", "The rest of the states lies in shells that aren't named, such as most elements' outer s, or in no orbital, as between the atoms. Most metals' empty p shells aren't projected on, so their neighbours' counts and shares take in part of that weight.", "The empty d shell of Ca is projected on for the shares, and not for the counts.", "The d shell of Ca is wide enough to take in part of the neighbours' states, so its weight at the Fermi level can be too high.", "These states are calculated without spin–orbit coupling, which would split Pt 5d."], "structure": {"cell": {"a": 9.606, "b": 5.561, "c": 6.259, "beta": 103.95}, "sites": [["Ca", "4i", 0.356, 0, 0.139], ["Pt", "4i", 0.1157, 0, 0.6877], ["Pt", "8j", 0.1375, 0.2569, 0.3109], ["Ge", "2a", 0, 0, 0]], "relaxed_in": "r²SCAN", "starting_structure": "a calculated one from the Alexandria database"}, "values": {"filled_shells": {"Pt 5d": {"electrons_per_atom": 9.1, "centre_eV": -3.17, "lower_mark_eV": -5.3, "upper_mark_eV": -1.2}, "Ge 4s": {"electrons_per_atom": 1.4, "centre_eV": -9.88, "lower_mark_eV": -10.8, "upper_mark_eV": -3.5}, "Ge 4p": {"electrons_per_atom": 2.9, "centre_eV": -4.57, "lower_mark_eV": -7.0, "upper_mark_eV": -1.4}}, "states_at_the_fermi_level_per_eV_per_atom": 0.33, "mean_states_per_eV_per_atom_in_ranges_from_the_fermi_level": {"−1.5 to 0 eV": 0.73, "−0.3 to 0 eV": 0.31, "0 to 0.3 eV": 0.37, "0 to 1.5 eV": 0.36}, "shares_at_the_fermi_level_percent": {"Pt 5d": 60, "Ge 4p": 9, "Ca 3d": 7, "Ge 4s": 1, "the rest": 23}, "states_at_the_fermi_level_per_eV_per_atom_of_its_element": {"Ca 3d": 0.11, "Pt 5d": 0.3, "Ge 4s": 0.037, "Ge 4p": 0.25}}, "ground_state": {"method": "r²SCAN", "program": "our DFT code", "energy_above_hull_meV_per_atom": 19, "magnetic_order": "none"}, "notes_on_the_results": {"notes": ["Within 1.5 eV of the Fermi level the density of states, per eV and atom and averaged over about 0.1 eV, is highest (1.25) at the lower end of that range. Within 1.5 eV of the Fermi level it is lowest (0.29) at +0.80 eV."]}, "run_times": {"this_property": ["Our DFT code, r²SCAN single point with density of states, 2 runs (9 atoms, 384 k-points, 2,156-point k-mesh for the density of states): 39 to 48 s each on 16 vCPUs (AMD EPYC).", "Of these, the runs added for the analysis of the shells (methods run: r²SCAN) used 10 vCPU-minutes.", "Of these, the runs added for the analysis of the Fermi level (methods run: r²SCAN) used 13 vCPU-minutes.", "A calculation may also rest on runs that weren't added for it."]}}